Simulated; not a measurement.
{"formula": "Y5Rh15B4", "space_group": "P4/mmm", "property": "electric field gradients and quadrupole couplings", "method": {"name": "r²SCAN", "program": "dft", "known_error": "In our tests on 74 crystals, none a known magnet or with a U, 83 quadrupole couplings lay typically 10% from the measured ones, but small ones can be far off, and in four salts with nearly degenerate d orbitals Fe's Mössbauer splittings were mostly 1.6 to 3 times too large."}, "notes": ["The gradients are for atoms at rest. Vzz is the tensor's principal value of largest size. A coupling is the size of eQVzz/h, for the isotope's tabulated quadrupole moment Q (Stone, IAEA, INDC(NDS)-0833, 2021). A site's number counts its element's sites in the structure's order.", "The gradients are those of the magnetic state, whose order, uneven filling of the orbitals or slight distortion can give a site a gradient or an asymmetry that the structure's symmetry forbids. Where it makes a site's atoms differ, the largest is given. An NQR line leaves out the hyperfine field of that order, which would split it."], "caution": "The crystal's structure or ground state is in some doubt; see the notes after the results.", "structure": {"cell": {"a": 4.172, "c": 20.426}, "sites": [["Y", "1a", 0, 0, 0], ["Y", "2g", 0, 0, 0.2021], ["Y", "2g", 0, 0, 0.4033], ["Rh", "1c", 0.5, 0.5, 0], ["Rh", "2e", 0, 0.5, 0.5], ["Rh", "2h", 0.5, 0.5, 0.2051], ["Rh", "2h", 0.5, 0.5, 0.4113], ["Rh", "4i", 0, 0.5, 0.1013], ["Rh", "4i", 0, 0.5, 0.3027], ["B", "2h", 0.5, 0.5, 0.1033], ["B", "2h", 0.5, 0.5, 0.3128]], "relaxed_in": "r²SCAN", "starting_structure": "a calculated one from the Materials Project"}, "values": {"sites": {"Y1": {"Vzz_1e21_V_per_m2": 0.1, "asymmetry": 0.0}, "Y2": {"Vzz_1e21_V_per_m2": -0.3, "asymmetry": 0.0}, "Y3": {"Vzz_1e21_V_per_m2": 0.53, "asymmetry": 0.0}, "Rh1": {"Vzz_1e21_V_per_m2": -3.6, "asymmetry": 0.0}, "Rh2": {"Vzz_1e21_V_per_m2": -6.06, "asymmetry": 0.57}, "Rh3": {"Vzz_1e21_V_per_m2": -3.83, "asymmetry": 0.0}, "Rh4": {"Vzz_1e21_V_per_m2": 0.74, "asymmetry": 0.0}, "Rh5": {"Vzz_1e21_V_per_m2": -4.09, "asymmetry": 0.02}, "Rh6": {"Vzz_1e21_V_per_m2": -4.92, "asymmetry": 0.31}, "B1": {"Vzz_1e21_V_per_m2": -0.02}, "B2": {"Vzz_1e21_V_per_m2": -0.07, "asymmetry": 0.0, "Vzz_axis": "along c (towards a neighbouring Rh)", "isotope": "11B", "quadrupole_coupling_size_MHz": 0.066, "highest_NQR_line_MHz": 0.033}}}, "ground_state": {"method": "r²SCAN", "program": "dft", "energy_above_hull_meV_per_atom": 23, "magnetic_order": "ferromagnetic", "kind_of_order_is_decided_in_this_method": false}, "notes_on_the_results": {"notes": ["By Löwdin's projections, B1's p orbital along the axis of Vzz holds 0.86 electrons, and the two across it 0.87 each on average; B2's p orbital along the axis of Vzz holds 0.84 electrons, and the two across it 0.87 each on average. These counts move charge from anions to cations, so they compare only between sites with like neighbours, and to about 0.03 electron. In our tests an imbalance of under 0.2 electron followed the gradient poorly.", "At Y1, Y2, Y3, Rh1, Rh2, Rh3, Rh4, Rh5 and Rh6, a coarser mesh of k-points may change the gradient by up to a quarter, or by 0.04 × 10²¹ V/m² where it is small.", "At B1 the asymmetry comes out as 0.00, with Vzz along c (towards a neighbouring Rh), and 11B's coupling and highest NQR line as 0.019 and 0.009 MHz. Only Vzz is given as a value, and it shows only that the gradient is near zero, since in a metal so small a one may be mostly the k-mesh's noise.", "The remaining notes are on the crystal's structure and ground state.", "The magnetic order is undecided, since the lowest states are too close to rank with confidence. DFT often gives a metal weak moments that the real one lacks, so this one's may not be real."]}, "run_times": {"this_property": ["r²SCAN single point with electric field gradients, 2 runs (24 atoms, spin-polarised): 3.3 min (512 k-points) and 3.4 min (288 k-points) on 16 vCPUs (Intel Xeon).", "r²SCAN single point (24 atoms, 288 k-points, spin-polarised): 2.4 min on 16 vCPUs (Intel Xeon).", "Together these used 2.4 vCPU-hours."]}}